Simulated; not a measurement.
{"formula": "C12H2F8N2S4", "space_group": "P2_1/c", "property": "effective masses", "method": {"name": "r²SCAN+rVV10 without spin–orbit coupling or phonons, as the bare bands' conductivity masses, averaged over each edge's carriers at 300 K", "program": "The DFT code and BoltzTraP2 26.3.1"}, "notes": ["A carrier's mass is the harmonic mean over directions.", "The distance to the next band is the least at one k-point, among the states within 0.1 eV of the edge.", "A density-of-states mass gives the effective density of states at 300 K, and can lie under the conductivity mass where a band isn't parabolic.", "Coordinates of k are in the reciprocal axes of the conventional cell.", "The remaining notes are on the crystal's structure and ground state.", "In a crystal of molecules, the gap in r²SCAN+rVV10 was typically 35 to 45% narrower than by G₀W₀ in our tests."], "caution": "Some of these results are doubtful; see the notes after them.", "values": {"electron_mass_mₑ": 9.4, "electron_masses_by_direction_mₑ": {"along b": 6.4, "at 15° from c": 7.9, "at 15° from the normal to the bc plane": 27}, "electron_density_of_states_mass_mₑ": 8.4, "effective_density_of_conduction_states_at_300_K_per_cm3": 6.1e+20, "conduction_bottom_at": "near k = (0.03, 0.37, −0.01)", "distance_to_the_next_conduction_band_eV": 0.0, "hole_mass_mₑ": 7.4, "hole_masses_by_direction_mₑ": {"along b": 3.3, "at 4° from the normal to the bc plane": 14, "at 4° from c": 36}, "hole_density_of_states_mass_mₑ": 7.9, "effective_density_of_valence_states_at_300_K_per_cm3": 5.6e+20, "valence_top_at": "near k = (0.41, 0, −0.24)", "distance_to_the_next_valence_band_eV": 0.0}, "structure": {"cell": {"a": 12.116, "b": 5.278, "c": 13.44, "beta": 124.53}, "sites": [["C", "4e", 0.1184, 0.1263, 0.3897], ["C", "4e", 0.1373, 0.2049, 0.977], ["C", "4e", 0.1856, 0.1631, 0.3355], ["C", "4e", 0.224, 0.0017, 0.0099], ["C", "4e", 0.2739, 0.1357, 0.8676], ["C", "4e", 0.2943, 0.5361, 0.4574], ["H", "4e", 0.4026, 0.7221, 0.9276], ["N", "4e", 0.3744, 0.7497, 0.9853], ["S", "4e", 0.3542, 0.0873, 0.7933], ["S", "4e", 0.4909, 0.6491, 0.1262], ["F", "4e", 0.0356, 0.5696, 0.8586], ["F", "4e", 0.0699, 0.2361, 0.0264], ["F", "4e", 0.1655, -0.0043, 0.2525], ["F", "4e", 0.2341, 0.6647, 0.5895]], "relaxed_in": "r²SCAN+rVV10", "starting_structure": "a measured one from the Crystallography Open Database"}, "ground_state": {"method": "r²SCAN+rVV10", "program": "dft", "energy_above_hull_meV_per_atom": 314, "magnetic_order": "none"}, "notes_on_the_results": {"notes": ["HSE06 puts the valence top at zone-boundary point k = (0.5, 0, 0), so the holes' masses may differ from these.", "The remaining notes are on the crystal's structure and ground state.", "Its volume ends 6% smaller than in the measured structure from which it began. The calculation leaves out thermal and zero-point expansion."], "on_the_method": {"known_error": "We have no test on crystals of molecules or on bands as narrow as its electrons' and holes', whose masses depend strongly on the functional, and whose real carriers often hop as small polarons."}}, "run_times": {"this_property": ["r²SCAN+rVV10 single point with band energies, 6 runs (56 atoms, 16 k-points): from 11 s (bands at 2 k-points) to 3.0 min (bands at 320 k-points) on 16 vCPUs (Intel Xeon), summing to 9.6 min.", "BoltzTraP2, band interpolation and Boltzmann transport (56 atoms, 8 bands, 343 irreducible k-points): 3 s on 4 vCPUs (AMD EPYC).", "Together these used 2.5 vCPU-hours."]}}